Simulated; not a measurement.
{"series": "B as an interstitial at the interfaces of WSi2 (C11b)", "what_changes": "the other material or the faces that meet", "about": "These values are gathered from the members' own records, and the series may have further members that aren't given here. A pair of members is compared in the methods that have both. The methods disagree on it if two put it in opposite orders, each by more than any stated margin, and it's otherwise too close to tell if one is within that margin. Signs are counted likewise. A percentage is null where the mean size is within the margin. Agreement between methods doesn't show that they're right.", "quantities": [{"quantity": "segregation energy, in eV: the guest's lowest form at the interface less its lowest in the bulk, so negative where it's bound", "methods_and_checks": ["r²SCAN relaxations, from a learned potential's search, with the other methods as single points on those structures, scaled to their own lattices. They're at 0 K, with one guest in a small periodic cell. A guest is kept to its named sort of site, in the bulk too, though it may prefer another. In our tests on 6 cases at interfaces, twice the area moved the lowest segregation energy by 0.04 eV on average (8% of the mean size, and at most 0.11 eV), and the change in the work of separation by 0.07 eV on average (8% of the mean size, and at most 0.18 eV). Harder searches on other potentials found a form over 0.05 eV lower, in the bulk or at the interface, in none of 20 random cases, and on the faces in 4 of 20. None of those tests had a compound wire or SiO2. An added guest in a conducting compound has many forms. The perfect crystal's energy, from which a segregation energy counts, is corrected to a cell of 432 sites, by a method's own change there, or else by that of r²SCAN (or RPBE, for RPBE+D4). In MoSi2 and WSi2 a defect's energy can converge slowly with the cell's size. So a weak binding's sign may differ at a lower coverage. Too few measurements could be compared to pass or fail our segregation energies at interfaces. Against the only one, a loosely measured enthalpy at Al's interface with Al₂O₃, r²SCAN bound the guest too weakly, by 57% of the measured size."], "members": [{"member": "coincidence interface of tetragonal WSi2(110) with N-terminated TiN(111)", "r²SCAN": -2.51, "PBEsol": -2.62, "RPBE": -2.48}, {"member": "coincidence interface of tetragonal WSi2(110) with Si-terminated 3C-SiC(111)", "r²SCAN": -2.25, "PBEsol": -2.11, "RPBE": -2.08}, {"member": "coincidence interface of tetragonal WSi2(110) with Ti-terminated TiN(111)", "r²SCAN": -2.19, "PBEsol": -2.13, "RPBE": -2.12}, {"member": "coincidence interface of tetragonal WSi2(110) with Ta-terminated WC-type TaN(0001)", "r²SCAN": -2.45, "PBEsol": -2.41, "RPBE": -2.37}], "agreement": {"margin": 0.05, "all methods": {"on_each_member's_sign": {"agree": 4, "disagree": 0}, "on_each_pair's_order": {"agree": 5, "disagree": 0, "too_close_to_tell": 1}}, "PBEsol against r²SCAN": {"on_each_member's_sign": {"agree": 4, "disagree": 0}, "on_each_pair's_order": {"agree": 5, "disagree": 0, "too_close_to_tell": 1}, "mean_difference": 0.0325, "mean_absolute_difference_as_percent_of_the_mean_size": 3.7, "mean_absolute_difference_in_changes_between_members_as_percent_of_their_mean_size": 66.4}, "RPBE against r²SCAN": {"on_each_member's_sign": {"agree": 4, "disagree": 0}, "on_each_pair's_order": {"agree": 5, "disagree": 0, "too_close_to_tell": 1}, "mean_difference": 0.0875, "mean_absolute_difference_as_percent_of_the_mean_size": 3.7, "mean_absolute_difference_in_changes_between_members_as_percent_of_their_mean_size": 37.1}}}, {"quantity": "change in the ideal work of separation, in eV for each guest, when the interface is parted into two free faces, with the guest on the face of the wire", "methods_and_checks": ["r²SCAN relaxations, from a learned potential's search, with the other methods as single points on those structures, scaled to their own lattices. They're at 0 K, with one guest in a small periodic cell. A guest is kept to its named sort of site, in the bulk too, though it may prefer another. In our tests on 6 cases at interfaces, twice the area moved the lowest segregation energy by 0.04 eV on average (8% of the mean size, and at most 0.11 eV), and the change in the work of separation by 0.07 eV on average (8% of the mean size, and at most 0.18 eV). Harder searches on other potentials found a form over 0.05 eV lower, in the bulk or at the interface, in none of 20 random cases, and on the faces in 4 of 20. None of those tests had a compound wire or SiO2. An added guest in a conducting compound has many forms. This sort missed its lab check, of the sign of a guest's effect on adhesion. With the guest in the lowest form that counted on either face, r²SCAN (in some cases r²SCAN+rVV10) had the right sign in 12 of 13 cases where it lowers a measured adhesion, and in 6 of 11 where it raises one (3 of 11 before we found values on oxides' faces unsound, and stopped counting them). With the guest kept on the wire's face those were 9 of 13 and 9 of 11. Most of the measurements are loose, and a bare face can be far more reactive than a real one."], "members": [{"member": "coincidence interface of tetragonal WSi2(110) with N-terminated TiN(111)", "note": "So its faces are metastable, and the value of a guest that disturbs them is unsure by up to about 0.8 eV.", "r²SCAN": -0.14, "PBEsol": 0.06, "RPBE": -0.11}, {"member": "coincidence interface of tetragonal WSi2(110) with Si-terminated 3C-SiC(111)", "note": "In r²SCAN, PBEsol and RPBE, on the faces, the cell without the guest is magnetic, and the guest can change its moments. ", "r²SCAN": -0.17, "PBEsol": -0.13, "RPBE": -0.3}, {"member": "coincidence interface of tetragonal WSi2(110) with Ti-terminated TiN(111)", "note": "In r²SCAN, PBEsol and RPBE, on the faces, the cell without the guest is magnetic, and the guest can change its moments. The clean WSi2 parts more easily within itself, so this isn't where the joint would break, and its own atoms may also gain by staying on the other face.", "r²SCAN": -0.28, "PBEsol": -0.13, "RPBE": -0.29}, {"member": "coincidence interface of tetragonal WSi2(110) with Ta-terminated WC-type TaN(0001)", "note": "In r²SCAN, on the faces, the cell without the guest is magnetic, which may be an artefact. The clean WSi2 parts more easily within itself, so this isn't where the joint would break, and its own atoms may also gain by staying on the other face.", "r²SCAN": -0.02, "PBEsol": 0.14, "RPBE": -0.05}], "agreement": {"margin": 0.05, "all methods": {"on_each_member's_sign": {"agree": 2, "disagree": 1, "too_close_to_tell": 1}, "on_each_pair's_order": {"agree": 4, "disagree": 0, "too_close_to_tell": 2}}, "PBEsol against r²SCAN": {"on_each_member's_sign": {"agree": 2, "disagree": 1, "too_close_to_tell": 1}, "on_each_pair's_order": {"agree": 4, "disagree": 0, "too_close_to_tell": 2}, "mean_difference": 0.138, "mean_absolute_difference_as_percent_of_the_mean_size": 90.2, "mean_absolute_difference_in_changes_between_members_as_percent_of_their_mean_size": 60.5}, "RPBE against r²SCAN": {"on_each_member's_sign": {"agree": 3, "disagree": 0, "too_close_to_tell": 1}, "on_each_pair's_order": {"agree": 4, "disagree": 0, "too_close_to_tell": 2}, "mean_difference": -0.035, "mean_absolute_difference_as_percent_of_the_mean_size": 32.8, "mean_absolute_difference_in_changes_between_members_as_percent_of_their_mean_size": 61.7}}}, {"quantity": "change in the ideal work of separation, in eV for each guest, when the interface is parted into two free faces, with the guest on the face of the other material", "methods_and_checks": ["r²SCAN relaxations, from a learned potential's search, with the other methods as single points on those structures, scaled to their own lattices. They're at 0 K, with one guest in a small periodic cell. A guest is kept to its named sort of site, in the bulk too, though it may prefer another. In our tests on 6 cases at interfaces, twice the area moved the lowest segregation energy by 0.04 eV on average (8% of the mean size, and at most 0.11 eV), and the change in the work of separation by 0.07 eV on average (8% of the mean size, and at most 0.18 eV). Harder searches on other potentials found a form over 0.05 eV lower, in the bulk or at the interface, in none of 20 random cases, and on the faces in 4 of 20. None of those tests had a compound wire or SiO2. An added guest in a conducting compound has many forms. This sort missed its lab check, of the sign of a guest's effect on adhesion. With the guest in the lowest form that counted on either face, r²SCAN (in some cases r²SCAN+rVV10) had the right sign in 12 of 13 cases where it lowers a measured adhesion, and in 6 of 11 where it raises one (3 of 11 before we found values on oxides' faces unsound, and stopped counting them). With the guest kept on the wire's face those were 9 of 13 and 9 of 11. Most of the measurements are loose, and a bare face can be far more reactive than a real one."], "members": [{"member": "coincidence interface of tetragonal WSi2(110) with N-terminated TiN(111)", "note": "So its faces are metastable, and the value of a guest that disturbs them is unsure by up to about 0.8 eV.", "r²SCAN": -1.73, "PBEsol": -2.11, "RPBE": -1.59}, {"member": "coincidence interface of tetragonal WSi2(110) with Si-terminated 3C-SiC(111)", "note": "In r²SCAN, PBEsol and RPBE, on the faces, the cell without the guest is magnetic, and the guest can change its moments. ", "r²SCAN": -1.21, "PBEsol": -1.45, "RPBE": -1.4}, {"member": "coincidence interface of tetragonal WSi2(110) with Ti-terminated TiN(111)", "note": "In r²SCAN, PBEsol and RPBE, on the faces, the cell without the guest is magnetic, and the guest can change its moments. The clean WSi2 parts more easily within itself, so this isn't where the joint would break, and its own atoms may also gain by staying on the other face.", "r²SCAN": 0.19, "PBEsol": 0.29, "RPBE": 0.17}, {"member": "coincidence interface of tetragonal WSi2(110) with Ta-terminated WC-type TaN(0001)", "note": "In r²SCAN, on the faces, the cell without the guest is magnetic, which may be an artefact. The clean WSi2 parts more easily within itself, so this isn't where the joint would break, and its own atoms may also gain by staying on the other face.", "r²SCAN": -0.74, "PBEsol": -0.34, "RPBE": -0.62}], "agreement": {"margin": 0.05, "all methods": {"on_each_member's_sign": {"agree": 4, "disagree": 0}, "on_each_pair's_order": {"agree": 6, "disagree": 0}}, "PBEsol against r²SCAN": {"on_each_member's_sign": {"agree": 4, "disagree": 0}, "on_each_pair's_order": {"agree": 6, "disagree": 0}, "mean_difference": -0.03, "mean_absolute_difference_as_percent_of_the_mean_size": 28.9, "mean_absolute_difference_in_changes_between_members_as_percent_of_their_mean_size": 43.0}, "RPBE against r²SCAN": {"on_each_member's_sign": {"agree": 4, "disagree": 0}, "on_each_pair's_order": {"agree": 6, "disagree": 0}, "mean_difference": 0.0125, "mean_absolute_difference_as_percent_of_the_mean_size": 12.1, "mean_absolute_difference_in_changes_between_members_as_percent_of_their_mean_size": 18.1}}}]}